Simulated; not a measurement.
{"formula": "CsCeCo2Cl8", "space_group": "R-3", "property": "magnetic ground state among collinear orders", "method": {"name": "r²SCAN+U+rVV10 (U = 2.3 eV on Co)", "program": "dft", "known_error": "On oxides and halides with a U in our tests, it told rightly whether a magnet has a net moment or is an antiferromagnet in 158 of 184, missed measured ordered moments by 0.3 μB on average, and gave an order to 10 of 11 that really have none."}, "notes": ["The moments are spins alone, and a site's is that within a sphere whose radius is about 0.4 of its atom's shortest bond.", "A label such as Cl1 counts that element's sites, in the structure's order.", "r²SCAN leaves the 4f electron of trivalent Ce at the Fermi level, which can make an insulator a metal. A partly filled 4f shell has several states in r²SCAN, and a calculation can end in one that is up to 0.1 eV per atom above the lowest.", "Beside the open 4f shell of trivalent Ce, Eu or Yb, the gap in r²SCAN+U+rVV10 usually opens at the 4f levels, and was 4 to 8 times too narrow in our tests on five oxides.", "The moment on Ce is the spin alone, without the orbital moment, which opposes the spin and is usually larger."], "caution": "Some of these results are doubtful; see the notes after them.", "values": {"magnetic_order": "ferromagnetic", "kind_of_order_is_decided_in_this_method": false, "net_moment_μB_per_formula_unit": 7.0, "magnetisation_T": 0.24, "site_moments_μB": {"Ce": 1.01, "Co": 2.56, "Cl1": 0.06, "Cl2": 0.03}, "list_of_orders": [{"order": "parallel spins", "energy_meV_per_magnetic_atom": 0}, {"order": "spins opposed in all of the Co–Co pairs at 5.80 Å, none at 6.11 Å and none at 6.48 Å", "energy_meV_per_magnetic_atom": 0.0}, {"order": "spins opposed in 1/3 of the Co–Co pairs at 5.80 Å, 1/3 at 6.11 Å and 1/3 at 6.48 Å", "energy_meV_per_magnetic_atom": 0.6}, {"order": "spins opposed in 1/3 of the Co–Co pairs at 5.80 Å, 2/3 at 6.11 Å and 2/3 at 6.48 Å", "energy_meV_per_magnetic_atom": 1.1}, {"order": "Ce opposed to Co", "energy_meV_per_magnetic_atom": 3.0}]}, "structure": {"cell": {"a": 6.476, "c": 27.827}, "sites": [["Cs", "3a", 0, 0, 0], ["Ce", "3b", 0, 0, 0.5], ["Co", "6c", 0, 0, 0.2536], ["Cl", "6c", 0, 0, 0.3327], ["Cl", "18f", 0.0201, 0.3413, 0.776]], "relaxed_in": "r²SCAN+U+rVV10 (U = 2.3 eV on Co)", "starting_structure": "a calculated one from the Alexandria database"}, "ground_state": {"method": "r²SCAN+U+rVV10", "program": "dft", "energy_above_hull_meV_per_atom": 77}, "notes_on_the_results": {"notes": ["By their coarse meshes of k-points, the list's energies can be several meV off.", "The crystal's relaxation moved far from the starting structure.", "The magnetic order is undecided, since the lowest states are too close to rank with confidence. One of them has opposed spins and no net moment, and the values are for another.", "This is the lowest state found from 18 collinear starts. The list's distances and energies, per Ce or Co atom, are from rougher runs with fewer k-points, on the structure relaxed from parallel spins. With the full k-points, and relaxed only where that promised a gain, the best other state lies within 0.1 meV per Ce or Co atom of it. The list leaves out further states, from +1.5 up.", "The electrons with a U may settle in several states, and this is the lowest that a search found in this cell. A run that starts from free atoms' orbitals, with high parallel spins, ends instead in a metal. That lies 30 meV per atom above the lowest state that a search of the orbitals finds, with both on a starting guess that a learned potential had relaxed and DFT hadn't."]}}